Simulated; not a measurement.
{"formula": "BaLaRhO4", "space_group": "I4mm", "property": "band gap", "method": {"name": "HSE06, without phonons or spin–orbit coupling, but for the values that name the coupling", "program": "dft", "known_error": "In our tests on 13 compounds of Ru, Rh or Os without moments, to which it gave under 2.3 eV, HSE06's gap was always wider than the measured one, by 0.35 eV on average."}, "notes": ["The change that spin–orbit coupling makes to the gap is from HSE06 made self-consistent with it.", "Coordinates of k are in the reciprocal axes of the conventional cell."], "caution": "The crystal's structure or ground state is in some doubt; see the notes after the results.", "structure": {"cell": {"a": 4.007, "c": 12.703}, "sites": [["Ba", "2a", 0, 0, 0], ["La", "2a", 0, 0, 0.2814], ["Rh", "2a", 0, 0, 0.6379], ["O", "2a", 0, 0, 0.4686], ["O", "2a", 0, 0, 0.8004], ["O", "4b", 0, 0.5, 0.16]], "relaxed_in": "r²SCAN", "starting_structure": "a calculated one from the Alexandria database"}, "values": {"band_gap_eV": 1.55, "gap_type": "indirect", "valence_top_at": "zone-boundary point k = (0.5, 0.5, 0.5)", "conduction_bottom_at": "Γ", "least_direct_gap_eV": 2.51, "least_direct_gap_at": "zone-boundary point k = (0, 0, 1)", "band_gap_with_spin_orbit_eV": 1.56, "least_direct_gap_with_spin_orbit_eV": 2.47}, "ground_state": {"method": "r²SCAN", "program": "dft", "energy_above_hull_meV_per_atom": 26, "band_gap_eV": 0.0, "magnetic_order": "none"}, "notes_on_the_results": {"notes": ["The structure was relaxed as a metal's, since r²SCAN leaves it no gap.", "The remaining notes are on the crystal's structure and ground state.", "The ground state's bands, in r²SCAN, touch or overlap only slightly, and that functional can close a real gap."]}, "run_times": {"this_property": ["HSE06 single point with band energies (7 atoms, 147 k-points, bands at 3 k-points): 17 s on 16 vCPUs (AMD EPYC).", "r²SCAN+SOC single point with band energies (7 atoms, 256 k-points, with a search for the band edges over many further k-points): 11 s on 16 vCPUs (AMD EPYC).", "HSE06+SOC single point with band energies (7 atoms, 147 k-points, bands at 3 k-points): 1.8 min on 16 vCPUs (AMD EPYC).", "Together these used 37 vCPU-minutes."]}}